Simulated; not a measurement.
{"material": "amorphous SiO₂/largely crystalline HfO₂ with an oxide layer of 75% Ac and 25% Eu", "family": "dipole layers between amorphous silica and largely crystalline hafnia", "design": {"dopant": "Eu", "codopant": "Ac", "share": 75}, "added_cations_1e14_per_cm2": {"Ac": 5.44, "Eu": 1.81}, "method": "Learned potentials made this structure. NEP89 quenched the two films, and PET-MAD relaxed them, and then, with every mass set to 25 u, melted the middle of the stack at 5000 K, held it at 3200 K for 4.5 ps, cooled it to 1400 K in 9 ps and then to 100 K, and relaxed it. r²SCAN in VASP at 420 eV (PAW, Γ point, dipole correction) then relaxed it for up to 12 steps, towards 0.12 eV/Å. Atoms tagged 0 stayed where the potentials put them, and those tagged 2 moved as one body. A threshold shift is the vacuum step of a blank, which is the same stack with a layer of HfO₂, less this stack's. The learned potential is poor for open 4f shells, so it melted Y in place of Eu, and only the DFT relaxation tells the two apart. There Eu is trivalent, with its 4f electrons held in the core, so their levels are left out of the gap. Our DFT code has no PAW file of Eu, Gd or Yb with 4f in the core, so VASP calculated these cells. The undoped ones are our DFT code's.", "check_against_measurements": "This method missed its check: for six elements, differences between mean shifts were 0.32 V off, where 0.25 was allowed and predicting no change gives 0.44. That supports a large change's direction, and not its size. The other quantities are unchecked. No measured shift was compared for Ac. No measured shift was compared for Eu.", "limits": "There is no silicon channel, gate metal or fixed charge, and the layer was put at the interface by hand. The potentials have no explicit long-range electrostatics. PET-MAD's energies favour large dipoles more than r²SCAN's do, so it probably exaggerates differences between layers. The slab's free faces can set its gap. The melt's height is fixed by an assumed volume for each oxide, which the added thickness mostly repeats.", "note": "This is one small glass. Its step scatters from glass to glass by 0.6 to 1.2 V, depending on the layer, so only the mean of many is a prediction. A state's shares are of its weight inside VASP's PAW spheres, and another division would give other shares.", "zero_of_the_shifts": "The blank only adds HfO₂ to HfO₂, which should shift nothing, yet its vacuum step lies 0.26 ± 0.05 V from that of the stack with no layer, for an unknown cause. So the zero of these shifts is unsure by about that much, and those from the blank were mostly more negative than the measured ones.", "threshold_shift_of_all_cells_V": {"mean": -0.591, "standard_error": 0.068, "cells": 127, "mean_from_the_stack_with_no_layer": -0.326}, "r2SCAN": {"vacuum_step_hafnia_less_silica_eV": -0.898, "slab_gap_eV": 3.96, "highest_filled_state_shares": {"O": 0.91, "Si": 0.0, "Hf": 0.04, "Ac": 0.04, "Eu": 0.01}, "lowest_empty_state_shares": {"O": 0.14, "Si": 0.0, "Hf": 0.86, "Ac": 0.0, "Eu": 0.0}, "threshold_shift_V": -0.498, "largest_force_left_eV_per_angstrom": 0.09, "dopants": {"Ac": {"effective_coordination_number": 5.72, "oxygen_bond_angstrom": 2.552, "share_of_its_oxygens_on_Si": 0.29, "share_of_its_oxygens_on_Hf": 0.68}, "Eu": {"effective_coordination_number": 4.65, "oxygen_bond_angstrom": 2.28, "share_of_its_oxygens_on_Si": 0.4, "share_of_its_oxygens_on_Hf": 0.7}}, "Si_O_Si_bridges": 44, "oxygens_on_one_Si": 8, "O_O_bonds": 0}, "structure_from_the_learned_potentials": {"cell_angstrom": [10.5, 10.5, 30.0], "elements": "O O Si O Si O O O O O Si Si O O O O O O O Si O O Si O O O O O Si O O O O Si O Si O Si O O Si O O O Si O O O Si O Si Si Si Si Si O O O O O O O O O Si Si Si Si O Si O Si O O O Hf O O O O O O O Hf Hf O O O O O Hf Hf O O O O O O Hf Hf O O Hf O Hf O O Hf Hf O Hf Hf O O Hf O Hf O O Hf O O O O O O Hf O Hf O O Hf O O O Hf O Hf Hf O O Hf Hf O Ac O O O O O O O Eu Ac O Ac O Ac O Eu O Ac O Ac", "tags": "11101100100001111100010011001010101110101001101101000000001100000111111121221212111222211121221111211111122112211222122221212222112211121122211211111111111111111111", "positions_angstrom": [[2.243, 4.016, 12.402], [10.113, 4.381, 9.551], [2.286, 0.474, 9.579], [2.556, 7.418, 8.822], [0.166, 1.342, 11.379], [0.157, 2.141, 12.787], [2.048, 0.667, 7.995], [3.734, 3.728, 6.062], [1.7, 9.532, 9.921], [0.396, 8.59, 7.778], [4.088, 7.032, 8.472], [5.14, 9.681, 6.943], [4.251, 5.845, 7.384], [3.045, 0.993, 12.921], [5.334, 0.268, 12.316], [10.117, 3.597, 14.749], [0.112, 7.624, 10.111], [8.751, 6.214, 10.999], [7.866, 5.01, 7.673], [4.957, 4.532, 6.746], [5.914, 10.472, 8.144], [8.386, 10.42, 9.152], [1.022, 4.642, 8.635], [4.654, 8.32, 7.682], [7.032, 1.324, 10.801], [6.528, 9.202, 10.462], [7.579, 8.41, 7.973], [7.849, 2.363, 8.412], [9.422, 3.038, 13.417], [9.134, 9.117, 5.901], [8.032, 2.216, 13.671], [1.551, 3.405, 7.724], [7.446, 4.166, 10.083], [1.189, 8.236, 9.126], [7.842, 10.041, 12.624], [10.074, 7.005, 11.474], [5.025, 8.015, 12.616], [7.139, 3.821, 8.492], [3.264, 6.351, 11.752], [9.204, 5.132, 5.53], [2.1, 5.283, 11.477], [6.347, 9.361, 5.867], [3.873, 10.435, 6.27], [2.048, 4.985, 9.837], [6.681, 10.394, 11.548], [7.524, 7.031, 5.786], [5.932, 5.715, 12.056], [1.457, 1.554, 10.467], [2.306, 0.413, 6.412], [3.765, 0.587, 10.218], [7.704, 5.474, 6.124], [7.001, 9.549, 8.968], [0.225, 5.644, 5.917], [2.143, 3.384, 6.182], [7.676, 8.526, 6.348], [5.615, 3.677, 7.963], [6.231, 4.824, 5.718], [2.024, 1.841, 5.678], [4.907, 6.883, 9.876], [9.484, 1.94, 10.457], [0.423, 7.21, 5.461], [0.58, 5.734, 7.511], [1.295, 9.807, 5.746], [1.266, 4.502, 5.353], [0.193, 8.676, 6.186], [4.831, 6.794, 11.564], [8.936, 4.656, 10.637], [8.21, 1.423, 9.655], [0.691, 5.982, 11.987], [9.416, 9.592, 12.895], [4.616, 2.704, 11.538], [4.082, 1.228, 11.699], [9.119, 6.914, 22.813], [0.612, 3.2, 20.436], [7.369, 9.667, 24.586], [5.622, 8.378, 24.207], [3.663, 3.261, 19.847], [2.123, 4.394, 22.623], [6.668, 9.245, 14.983], [3.873, 1.984, 24.645], [5.722, 5.203, 18.822], [9.614, 8.009, 12.665], [3.842, 3.278, 16.401], [9.125, 3.136, 24.211], [0.371, 0.55, 23.112], [5.627, 4.386, 22.626], [0.375, 1.984, 24.64], [6.678, 7.062, 17.147], [0.309, 0.378, 21.011], [5.22, 4.074, 14.166], [9.12, 8.379, 24.205], [9.249, 9.486, 20.522], [3.866, 9.669, 24.581], [7.37, 7.227, 24.633], [3.897, 5.566, 21.027], [3.855, 0.31, 21.02], [6.106, 7.777, 19.859], [7.471, 5.355, 20.844], [7.371, 5.795, 23.106], [7.288, 1.398, 19.0], [7.394, 10.442, 20.851], [6.683, 2.598, 20.441], [5.447, 9.517, 20.454], [0.268, 5.658, 20.927], [2.165, 9.71, 20.5], [3.868, 7.229, 24.632], [3.871, 4.424, 24.578], [2.222, 4.549, 20.463], [0.188, 1.665, 19.26], [0.366, 9.67, 24.577], [3.869, 5.798, 23.106], [7.327, 6.554, 18.883], [8.925, 2.833, 19.063], [7.375, 1.982, 24.647], [3.872, 0.55, 23.119], [0.373, 4.425, 24.574], [5.792, 3.21, 15.866], [5.625, 9.637, 22.628], [2.122, 6.917, 22.809], [5.625, 3.133, 24.213], [2.124, 1.665, 22.824], [8.355, 1.314, 16.528], [5.621, 6.911, 22.816], [1.954, 5.74, 18.871], [2.118, 9.64, 22.623], [9.123, 4.39, 22.623], [2.124, 3.136, 24.209], [5.624, 1.662, 22.831], [7.576, 0.498, 14.913], [2.667, 0.322, 15.93], [9.122, 1.665, 22.827], [7.372, 0.548, 23.12], [9.264, 5.428, 18.652], [8.853, 7.889, 19.397], [3.605, 8.65, 19.646], [2.12, 8.381, 24.202], [0.621, 8.376, 20.417], [5.466, 4.162, 20.464], [0.37, 5.8, 23.101], [7.376, 4.423, 24.581], [9.115, 9.64, 22.626], [9.233, 4.346, 20.467], [0.262, 6.945, 19.014], [0.371, 7.229, 24.628], [4.09, 6.932, 18.011], [0.541, 2.195, 17.381], [6.138, 2.457, 17.78], [10.348, 10.314, 11.798], [9.588, 10.066, 14.419], [1.753, 0.337, 18.87], [5.724, 0.068, 18.795], [9.211, 0.234, 18.925], [6.291, 3.641, 12.325], [2.512, 2.906, 14.326], [5.752, 1.332, 15.105], [0.521, 10.182, 16.56], [7.388, 4.435, 15.957], [3.806, 1.519, 18.012], [0.831, 8.032, 17.508], [9.147, 3.44, 16.771], [8.919, 4.005, 12.163], [4.248, 9.615, 14.429], [4.276, 7.503, 15.699], [6.33, 6.762, 14.794]]}, "structure_after_r2SCAN": {"cell_angstrom": [10.5, 10.5, 30.0], "elements": "O O Si O Si O O O O O Si Si O O O O O O O Si O O Si O O O O O Si O O O O Si O Si O Si O O Si O O O Si O O O Si O Si Si Si Si Si O O O O O O O O O Si Si Si Si O Si O Si O O O Hf O O O O O O O Hf Hf O O O O O Hf Hf O O O O O O Hf Hf O O Hf O Hf O O Hf Hf O Hf Hf O O Hf O Hf O O Hf O O O O O O Hf O Hf O O Hf O O O Hf O Hf Hf O O Hf Hf O Ac O O O O O O O Eu Ac O Ac O Ac O Eu O Ac O Ac", "tags": "11101100100001111100010011001010101110101001101101000000001100000111111121221212111222211121221111211111122112211222122221212222112211121122211211111111111111111111", "positions_angstrom": [[2.034, 3.887, 12.305], [10.114, 4.36, 9.536], [2.255, 0.474, 9.576], [2.556, 7.418, 8.822], [0.106, 1.327, 11.37], [0.091, 2.07, 12.803], [2.048, 0.667, 7.995], [3.734, 3.728, 6.062], [1.708, 9.521, 9.934], [0.396, 8.59, 7.778], [4.088, 7.032, 8.472], [5.14, 9.681, 6.943], [4.251, 5.845, 7.384], [2.908, 0.996, 12.819], [5.232, 0.293, 12.281], [10.024, 3.592, 14.736], [0.09, 7.619, 10.076], [8.765, 6.195, 10.958], [7.866, 5.01, 7.673], [4.957, 4.532, 6.746], [5.914, 10.472, 8.144], [8.378, 10.417, 9.177], [1.022, 4.642, 8.635], [4.654, 8.32, 7.682], [6.94, 1.299, 10.755], [6.45, 9.181, 10.425], [7.579, 8.41, 7.973], [7.849, 2.363, 8.412], [9.37, 3.012, 13.389], [9.134, 9.117, 5.901], [7.982, 2.194, 13.607], [1.551, 3.405, 7.724], [7.436, 4.16, 10.076], [1.189, 8.236, 9.126], [7.724, 10.007, 12.562], [10.072, 6.999, 11.446], [4.916, 8.03, 12.523], [7.139, 3.821, 8.492], [3.334, 6.149, 11.771], [9.204, 5.132, 5.53], [2.076, 5.212, 11.469], [6.347, 9.361, 5.867], [3.873, 10.435, 6.27], [2.05, 5.004, 9.813], [6.557, 10.38, 11.506], [7.524, 7.031, 5.786], [5.995, 5.753, 12.074], [1.367, 1.535, 10.418], [2.306, 0.413, 6.412], [3.734, 0.631, 10.176], [7.704, 5.474, 6.124], [7.001, 9.549, 8.968], [0.225, 5.644, 5.917], [2.143, 3.384, 6.182], [7.676, 8.526, 6.348], [5.615, 3.677, 7.963], [6.231, 4.824, 5.718], [2.024, 1.841, 5.678], [4.906, 6.839, 9.86], [9.407, 1.966, 10.493], [0.423, 7.21, 5.461], [0.58, 5.734, 7.511], [1.295, 9.807, 5.746], [1.266, 4.502, 5.353], [0.193, 8.676, 6.186], [4.828, 6.749, 11.538], [8.931, 4.63, 10.628], [8.162, 1.424, 9.669], [0.744, 6.056, 11.982], [9.3, 9.58, 12.826], [4.533, 2.75, 11.482], [3.996, 1.279, 11.667], [8.747, 6.65, 22.669], [0.257, 3.014, 20.353], [6.998, 9.402, 24.442], [5.25, 8.113, 24.063], [3.27, 3.087, 19.733], [1.752, 4.13, 22.479], [6.437, 9.279, 14.936], [3.501, 1.72, 24.501], [5.384, 4.953, 18.678], [9.566, 8.008, 12.614], [3.582, 3.306, 16.421], [8.754, 2.871, 24.067], [-0.001, 0.286, 22.968], [5.255, 4.121, 22.482], [0.003, 1.72, 24.496], [6.317, 6.888, 17.091], [-0.05, 0.142, 20.902], [4.923, 4.157, 14.154], [8.748, 8.114, 24.061], [8.889, 9.258, 20.382], [3.495, 9.404, 24.437], [6.999, 6.962, 24.489], [3.524, 5.349, 20.905], [3.493, 0.063, 20.896], [5.723, 7.543, 19.764], [7.092, 5.088, 20.731], [6.999, 5.531, 22.963], [6.946, 1.152, 18.846], [7.04, 10.21, 20.724], [6.154, 2.313, 20.229], [5.079, 9.299, 20.293], [-0.096, 5.454, 20.82], [1.818, 9.47, 20.351], [3.496, 6.964, 24.489], [3.499, 4.159, 24.434], [1.85, 4.367, 20.329], [-0.158, 1.458, 19.215], [-0.005, 9.405, 24.433], [3.498, 5.533, 22.963], [6.945, 6.334, 18.802], [8.556, 2.573, 19.084], [7.003, 1.718, 24.504], [3.5, 0.286, 22.975], [0.001, 4.16, 24.43], [5.498, 3.224, 15.834], [5.253, 9.372, 22.484], [1.75, 6.652, 22.665], [5.254, 2.868, 24.069], [1.752, 1.4, 22.68], [8.184, 1.146, 16.449], [5.249, 6.646, 22.672], [1.567, 5.561, 18.755], [1.747, 9.376, 22.479], [8.752, 4.125, 22.479], [1.752, 2.872, 24.065], [5.252, 1.397, 22.687], [7.364, 0.487, 14.806], [2.389, 0.376, 15.812], [8.75, 1.4, 22.683], [7.001, 0.283, 22.976], [8.904, 5.181, 18.536], [8.475, 7.624, 19.353], [3.252, 8.45, 19.481], [1.748, 8.116, 24.058], [0.264, 8.171, 20.256], [5.086, 3.95, 20.334], [-0.002, 5.535, 22.957], [7.004, 4.158, 24.437], [8.743, 9.375, 22.482], [8.895, 4.143, 20.354], [-0.118, 6.742, 18.879], [-0.0, 6.964, 24.485], [3.747, 6.7, 17.808], [0.276, 2.074, 17.403], [5.916, 2.217, 17.565], [10.252, 10.293, 11.737], [9.417, 10.064, 14.347], [1.413, 0.139, 18.781], [5.385, -0.157, 18.646], [8.89, -0.003, 18.805], [6.206, 3.612, 12.431], [2.248, 2.859, 14.352], [5.606, 1.457, 14.869], [0.192, 10.087, 16.496], [7.145, 4.36, 15.82], [3.465, 1.381, 17.918], [0.357, 7.836, 17.383], [8.896, 3.349, 16.737], [8.947, 4.022, 12.16], [4.022, 9.617, 14.33], [3.991, 7.472, 15.556], [6.09, 6.716, 14.69]]}, "run_times": ["melt and quench of 2 cells with the learned potential PET-MAD, 64 runs (164 atoms): 3,180 to 7,196 s each on 4 vCPUs (AMD EPYC).", "r²SCAN relaxation in VASP, 128 runs (164 atoms): 1,221 to 12,076 s each on 16 vCPUs (AMD EPYC, Intel Xeon).", "HSE06 single point in VASP, 4 runs (164 atoms): 1,514 to 2,201 s each on 16 vCPUs (AMD EPYC)."]}